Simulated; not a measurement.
{"formula": "NaMo(SO4)2", "space_group": "P-3", "property": "refractive index and optical absorption", "method": {"name": "r²SCAN+U by independent particles, moved to HSE06's gap, without excitons, local fields, phonons or spin–orbit coupling", "program": "dft", "known_error": "We have no test on magnets, and in our tests on 54 other crystals with direct gaps over 1.2 eV, it missed the refractive index measured below the gap by 3% on average."}, "notes": ["In a magnet one shift for all transitions is crude, and those within an ion's own shell, which colour many such crystals, are missing.", "The onsets share the error of HSE06's gap. In our one test on a magnet of a 4d or 5d metal HSE06's gap was about 2 eV wider than the measured one, and in 44 magnetic insulators of 3d metals it missed by 0.7 eV on average.", "Coordinates of k are in the reciprocal axes of the conventional cell.", "The remaining notes are on the crystal's structure and ground state.", "The gap in r²SCAN+U may be too narrow, but a U on Mo or W can also open a gap in a crystal that is really a metal.", "r²SCAN+U can choose the wrong magnetic order, or give one to a crystal that really has none."], "caution": "Some of these results are doubtful; see the notes after them.", "structure": {"cell": {"a": 4.836, "c": 7.566}, "sites": [["Na", "1a", 0, 0, 0], ["Mo", "1b", 0, 0, 0.5], ["S", "2d", "1/3", "2/3", 0.2559], ["O", "2d", "1/3", "2/3", 0.0651], ["O", "6g", 0.0584, 0.3644, 0.3237]], "relaxed_in": "r²SCAN+U (U = 2.7 eV on Mo)", "starting_structure": "a calculated one from the Alexandria database"}, "values": {"refractive_index_at_long_wavelengths": 1.71, "electronic_permittivity": 2.94, "refractive_index_at_589_nm": 1.74, "refractive_index_at_589_nm_by_polarisation": {"across c": 1.73, "along c": 1.76}, "birefringence_at_long_wavelengths": 0.027, "birefringence_at_589_nm": 0.029, "abbe_number": 45, "onset_of_direct_absorption_at_1_per_μm_eV": 4.81, "onset_above_band_gap_eV": 0.84, "onset_of_direct_absorption_at_10_per_μm_eV": 5.24, "direct_absorption_at_589_nm_per_μm": 0, "efficiency_of_an_ideal_solar_cell_0.5_μm_thick_by_direct_absorption_percent": 0.0}, "ground_state": {"method": "r²SCAN+U", "program": "dft", "energy_above_hull_meV_per_atom": 0, "magnetic_order": "ferromagnetic", "kind_of_order_is_decided_in_this_method": false}, "notes_on_the_results": {"notes": ["Every transition is moved up by 0.19 eV, which makes the least direct gap 4.78 eV, as in HSE06. The band gap in HSE06 is 3.96 eV, and without a phonon or the flip of a spin nothing is absorbed between the two.", "The transition across r²SCAN+U's least direct gap, at a point near k = (0.24, 0.09, 0.33), is weak: its Kane energy 2|p|²/m is 0.02 eV, as a mean over polarisations (0.02 across c and 0.01 along c). The first transition at that point whose mean Kane energy is 1 eV or more lies 1.56 eV higher.", "The polarisations' onsets lie close together: their spread, from where one reaches 1 per μm to where all do, is 0.01 eV.", "Up to 12 eV, the mean ε₂, smoothed by 0.1 eV, has 6 peaks, of which the lowest in energy and the most prominent are 0.53 at 5.3 eV, 2.4 at 6.5 eV, 1.7 at 7.3 eV and 3.2 at 10.6 eV.", "HSE06 can hold up moments and open a false gap in a compound of a 4d or 5d metal that is really a metal, as many ruthenates and molybdates are.", "The remaining notes are on the crystal's structure and ground state.", "The magnetic order is undecided, since the lowest states are too close to rank with confidence."]}, "run_times": {"this_property": ["HSE06 single point with band energies (12 atoms, 36 k-points, bands at 5 k-points, spin-polarised): 21 s on 16 vCPUs (Intel Xeon).", "PBEsol+U single point (12 atoms, 18 k-points, spin-polarised): 5 s on 4 vCPUs (Intel Xeon).", "HSE06 single point (12 atoms, 36 k-points, spin-polarised): 11 s on 16 vCPUs (Intel Xeon).", "r²SCAN+U single point with independent-particle optics (12 atoms, 288 k-points, 83 bands, k·p interpolation between the k-points, spin-polarised): 30 s on 16 vCPUs (Intel Xeon).", "r²SCAN+U single point with independent-particle optics (12 atoms, 288 k-points, 1 k-point for the optics, 28 empty bands, spin-polarised): 17 s on 16 vCPUs (Intel Xeon).", "Together these used 21 vCPU-minutes."]}}